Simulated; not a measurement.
{"formula": "BaAlSn", "space_group": "P6_3/mmc", "property": "optical response and colour of a metal", "method": {"name": "r²SCAN", "program": "dft", "known_error": "In our tests on 21 metals, its reflectance near 633 nm missed the measured one by 4 percentage points in the median, but by 19 to 28 in copper, TiN and AuAl₂, and in an earlier test by 38 in VN."}, "notes": ["The spectrum is that of independent particles, without local fields or spin–orbit coupling. The free electrons' damping isn't calculated, but taken as 0.1 eV. The transitions between bands are smeared by 0.1 eV, and their lifetimes, which would smooth peaks and dips, are left out.", "A reflectance is a flat surface's at normal incidence, and the colour is that of its mirror reflection in daylight. They and ε are means over polarisations. The film is free-standing and has that mean ε, and the sunlight is AM1.5G. The sphere is far smaller than the wavelength, and a value for a range is a mean over photon energy. The dip is the lowest clear local minimum from 390 to 750 nm, and its place is only rough.", "The lowest plasmon is taken as the first energy at which ε₁ rises through zero with an ε₂ under 2, or under 5 if that zero is sharp. The strongest peak of energy loss can lie far higher. Over 8 eV ε₁ often grazes zero, so the plasmon can be many eV wide, and another zero could have counted. Its energy hasn't been tested against measurement."], "structure": {"cell": {"a": 4.646, "c": 20.922}, "sites": [["Ba", "2a", 0, 0, 0], ["Ba", "2b", 0, 0, 0.25], ["Al", "4f", "1/3", "2/3", 0.1404], ["Sn", "4f", "1/3", "2/3", 0.6169]], "relaxed_in": "r²SCAN", "starting_structure": "a calculated one from the Alexandria database"}, "values": {"unscreened_plasma_energy_of_free_electrons_eV": 2.57, "least_unscreened_plasma_energy_over_polarisations_eV": 2.4, "polarisation_of_plasmon_and_onset": "none, as they are those of the mean ε", "lowest_plasmon_eV": 10.76, "interband_onset_eV": null, "reflectance_percent": {"450 nm": 43, "550 nm": 42, "633 nm": 44, "650 nm": 44}, "permittivity_at_633_nm": {"ε1": 10, "ε2": 18}, "dip_in_reflectance": {"wavelength_nm": 520, "reflectance_percent": 39}, "interband_ε2": {"0.5 eV": 19, "0.75 eV": 15, "1 eV": 6.8, "1.25 eV": 5.8, "1.5 eV": 12, "2 eV": 18, "3 eV": 15, "5 eV": 6.8}, "colour_CIELAB": {"L*": 71, "a*": 3, "b*": -1, "C*": 4}, "sunlight_absorbed_by_an_opaque_piece_percent": 57, "daylight_through_a_10_nm_film_percent": 27, "width_of_hyperbolic_range_eV": 0.0, "absorption_of_a_small_sphere_in_water_um2_per_um3": {"400 to 700 nm": 12, "700 to 1350 nm": 5.9}, "mean_interband_ε2_from_800_to_2500_nm": 11}, "ground_state": {"method": "r²SCAN", "program": "dft", "energy_above_hull_meV_per_atom": 8, "magnetic_order": "none"}, "notes_on_the_results": {"notes": ["The free electrons' plasma energy is 2.57 eV (2.6 across c and 2.4 along c). The mean ε₁ first rises through zero at 0.60 eV, but with an ε₂ of 20 that is too damped to count as a plasmon. The lowest zero that is sharp, or has little loss, is the plasmon at 10.76 eV.", "Up to 8 eV, the mean ε₂ of the transitions between bands has local peaks of 17 at 0.6 eV and 19 at 2.0 eV. It is already over 1 at 0.3 eV, the lowest energy that is looked at, so no onset is given. A clear window, in which it stays under 1 just above the plasmon, is looked for only where the plasmon lies under 5 eV.", "At 633 nm, by axis, ε is 14 + 24i across c and 1.9 + 5.8i along c. Depending on the polarisation, it reflects 52% across c and 28% along c, a contrast of 24 points.", "The absorption of a small sphere of it in water has no strong, clear peak between 0.5 and 5 eV, but rises to 85 μm² per μm³ by 5 eV. The sphere's plasmon needs ε₁ near −3.5 and a small ε₂.", "From 2.92 eV to 5.04 eV, ε₁ is negative for one polarisation and positive for another, and that is the widest of several such stretches. But to count as hyperbolic it has to be larger in size than ε₂ in both, and no such range is 0.05 eV wide. Within that stretch it comes nearest at 3.83 eV, where ε is −5.7 + 11i across c and 4.8 + 9.3i along c."]}, "run_times": {"this_property": ["r²SCAN single point with independent-particle optics (12 atoms, 300 k-points, 125 empty bands, k·p interpolation between the k-points): 31 min on 4 vCPUs (AMD EPYC)."]}}